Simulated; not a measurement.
{"conductor": "Rh (fcc)", "boundary": "Σ37 (610)[001] symmetric tilt boundary", "disorientation_deg": 18.9, "series": ["The resistance of grain boundaries in Rh (fcc): symmetric tilt about [001]", "The resistance of the Σ37 (610)[001] symmetric tilt boundary in cubic conductors"], "method": "Landauer transmission at zero bias between two semi-infinite perfect crystals, from plane-wave PAW DFT in our DFT code, in r²SCAN, PBEsol and LAK (the meta-GGA of Lebeda, Aschebrock and Kümmel), all on one structure. The junction's potential comes from a slab of 154 atoms, with about 15 Å or more of each crystal, k-points that span 38 Å or more, a Gaussian smearing of 0.1 eV and no search for lower electronic states. The program then solved that slab again with Fermi–Dirac occupations at 300 K, on k-points that it chose for an error of 1% in the resistance (171 inequivalent ones in r²SCAN, where the table of runs counts the first run's). Each crystal's potential comes from a bulk run of its own. The plane waves fade out smoothly around 450 eV in r²SCAN, 360 eV in PBEsol and 570 eV in LAK. The conductance per area, G, is averaged over the electrons' energies at 300 K, with the atoms at rest, and is summed over 251 inequivalent k-points in r²SCAN, which the program refined. With G₁ and G₂ the perfect crystals' ballistic conductances, the specific resistance is 1/G − (1/G₁ + 1/G₂)/2, a formula that takes the arriving electrons' directions to be randomised. 1 fΩ m² is 10⁻¹⁵ Ω m².", "structure_found_by": "The clean boundary is flat, ordered and at 0 K. 693 trials on interatomic potentials, ranked by the learned potential PET-MAD, proposed its forms. r²SCAN relaxed the best in a periodic bicrystal, whose boundaries are about 12 Å apart, and this is the lowest that ended soundly, or the simplest that ties with it. It was then set between two perfect crystals at r²SCAN's lattice, which were held at the offset of that bicrystal's grains, and r²SCAN relaxed the 18 Å between them again, in a slab with about 7 Å or more of each.", "tests": "On 15 ordered grain boundaries in 11 conductors, 25 Å of each crystal in the slab changed the resistance by at most 0.5%. Relaxing a region about 10 Å thicker around each of those boundaries changed its resistance by at most 2%. As a second code, SIESTA with TBtrans repeated 200 of our smaller ordered boundaries in PBEsol, on the same structures and by the same formula. Of those, 95 had a guest, and 183 were drawn at random. It gave no result on 2 more. Our DFT code's whole resistance differed from SIESTA's by a median 1.3%, and by at most 20%.", "lab_check": "This method missed its lab check. As a share of what measured polycrystals show for each boundary crossed, which is itself uncertain by up to twofold, the median resistance of clean coincidence boundaries was about 90% in Al, 20% in Cu and 20% in Ni. Against less certain measurements it was about 50% in Au and 80% in Mo. Aluminium's coherent twin resisted 9 times as much as in its one measurement, in each of two programs. Earlier studies by this method missed too, as real boundaries in bulk metals resisted more than the calculated ones.", "results": {"r²SCAN": {"specific_resistance_fOhm_m2": 0.295, "conductance_per_fOhm_m2": 1.396, "perfect_crystal's_ballistic_conductance_per_fOhm_m2": 2.37, "percent_of_channels_reflected": 41.2, "program's_estimate_of_the_k_sum's_error_in_the_conductance_percent": 0.8}, "PBEsol": {"specific_resistance_fOhm_m2": 0.302, "conductance_per_fOhm_m2": 1.377, "perfect_crystal's_ballistic_conductance_per_fOhm_m2": 2.36, "percent_of_channels_reflected": 41.6, "program's_estimate_of_the_k_sum's_error_in_the_conductance_percent": 0.8}, "LAK": {"specific_resistance_fOhm_m2": 0.285, "conductance_per_fOhm_m2": 1.425, "perfect_crystal's_ballistic_conductance_per_fOhm_m2": 2.4, "percent_of_channels_reflected": 40.6, "program's_estimate_of_the_k_sum's_error_in_the_conductance_percent": 0.8}}, "range_across_methods_as_percent_of_their_mean": 5.9, "resistivity_that_one_such_boundary_across_a_line_every_10_nm_would_add_uOhm_cm": {"r²SCAN": 2.95, "PBEsol": 3.02, "LAK": 2.85}, "copper_calculated_likewise": {"boundary": "Σ37 (610)[001] symmetric tilt boundary", "specific_resistance_fOhm_m2": {"r²SCAN": 0.0933, "PBEsol": 0.0928, "LAK": 0.0967}, "this_boundary's_over_that": {"r²SCAN": 3.2, "PBEsol": 3.3, "LAK": 2.9}}, "the_boundary": {"about": "In r²SCAN, for the clean boundary in the periodic bicrystal. A bond joins atoms within 3.24 Å. An atom is disturbed if its neighbours lie, as a root mean square, over a tenth of the shortest bond from their places in either grain.", "lattice_constants_A": [3.801, 3.801, 3.801], "energy_J_m2": 1.553, "excess_volume_A3_per_A2": 0.3, "repeat's_area_A2": 43.9, "the_boundary's_plane_is": "no mirror or glide plane", "disturbed_atoms_per_nm2": 25.0, "net_bonds_missing_per_nm2": 15.9, "shortest_distances_A": {"bicrystal": {"Rh–Rh": 2.3}, "bulk": {"Rh–Rh": 2.69}}}, "its_electrons": {"method": "r²SCAN", "percent_reflected_at_0.15_eV_below_the_Fermi_level_at_it_and_0.15_eV_above": [41, 41, 41], "least_and_most_Bader_charge_e": {"between_the_crystals": {"Rh": [-0.03, 0.02]}, "in_the_lower_crystal": {"Rh": 0.0}}}, "structure": {"repeat_in_the_plane_A": [[3.8006, 0.0, 0.0], [1.9003, 11.5591, 0.0]], "lower_crystal": {"fills_the_heights_below_A": 3.009, "vectors_A": [[-3.8006, 0.0, 0.0], [-1.9003, -11.5591, 0.0], [-1.9003, -1.8745, 0.3124]], "atoms_A": [["Rh", 0.95, 0.919, 5.976]]}, "atoms_between_A": [["Rh", 4.751, 6.229, 3.169], ["Rh", 2.85, 4.352, 3.481], ["Rh", 0.95, 2.476, 3.793], ["Rh", 2.85, 0.6, 4.104], ["Rh", 2.85, 10.292, 4.423], ["Rh", 4.751, 8.421, 4.714], ["Rh", 2.85, 6.533, 5.037], ["Rh", 0.95, 4.656, 5.353], ["Rh", 2.85, 2.782, 5.662], ["Rh", 0.95, 0.918, 5.988], ["Rh", 4.751, 10.599, 6.306], ["Rh", 2.85, 8.729, 6.591], ["Rh", 4.751, 6.87, 6.884], ["Rh", 2.85, 4.972, 7.209], ["Rh", 0.95, 3.076, 7.542], ["Rh", 2.85, 1.213, 7.89], ["Rh", 2.85, 10.943, 8.182], ["Rh", 4.751, 9.078, 8.471], ["Rh", 2.85, 7.178, 8.743], ["Rh", 0.95, 5.294, 9.05], ["Rh", 2.85, 3.384, 9.384], ["Rh", 0.95, 1.493, 9.812], ["Rh", 4.751, 11.313, 10.202], ["Rh", 2.85, 9.44, 10.313], ["Rh", 4.751, 7.441, 10.552], ["Rh", 2.85, 5.524, 10.916], ["Rh", 0.95, 3.668, 11.075], ["Rh", 2.85, 11.523, 12.206], ["Rh", 4.751, 9.576, 12.213], ["Rh", 2.85, 7.76, 12.221], ["Rh", 2.85, 1.945, 12.406], ["Rh", 0.95, 3.771, 13.375], ["Rh", 2.85, 5.567, 13.541], ["Rh", 4.751, 7.479, 13.899], ["Rh", 2.85, 9.455, 14.123], ["Rh", 4.751, 11.316, 14.243], ["Rh", 0.95, 1.527, 14.571], ["Rh", 2.85, 3.418, 15.055], ["Rh", 0.95, 5.339, 15.412], ["Rh", 2.85, 7.217, 15.708], ["Rh", 4.751, 9.116, 15.97], ["Rh", 2.85, 10.986, 16.246], ["Rh", 2.85, 1.248, 16.54], ["Rh", 0.95, 3.104, 16.892], ["Rh", 2.85, 5.006, 17.234], ["Rh", 4.751, 6.907, 17.569], ["Rh", 2.85, 8.772, 17.848], ["Rh", 4.751, 10.641, 18.13], ["Rh", 0.95, 0.954, 18.453], ["Rh", 2.85, 2.814, 18.776], ["Rh", 0.95, 4.688, 19.087], ["Rh", 2.85, 6.573, 19.408], ["Rh", 4.751, 8.462, 19.728], ["Rh", 2.85, 10.331, 20.018], ["Rh", 2.85, 0.638, 20.336], ["Rh", 0.95, 2.513, 20.648], ["Rh", 2.85, 4.388, 20.961], ["Rh", 4.751, 6.265, 21.271]], "upper_crystal": {"fills_the_heights_above_A": 21.433, "vectors_A": [[3.8006, 0.0, 0.0], [1.9003, 11.5591, 0.0], [1.9003, 1.8745, 0.3124]], "atoms_A": [["Rh", 4.751, 10.64, 18.152]]}}, "run_times": ["r²SCAN relaxation between two leads, in our DFT code (102 atoms): 17 s on one H200.", "r²SCAN transmission in our DFT code (154 atoms): 539 s on one H200.", "PBEsol transmission in our DFT code (154 atoms): 480 s on one H200.", "LAK transmission in our DFT code (154 atoms): 1,849 s on one H200."]}